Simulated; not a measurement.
{"material": "Cmcm NbB(010) on Pnma CoB(001)", "family": "joints between two conductors", "design": {"substrate": "CoB", "film": "NbB", "fit": 1}, "method": "One abrupt interface between two stoichiometric slabs in vacuum, at 0 K, with the film strained to the substrate. Indices are on the axes of each space group's standard setting. Each crystal was relaxed beforehand in r²SCAN+rVV10 in VASP. The learned potential PET-MAD ranked its faces and endings, and with D3 chose the arrangement, and but for magnetic metals and some other magnets set the film's thinning and inner displacements and each slab's far face, which DFT holds as they are. r²SCAN+rVV10 in our DFT code (PAW, 480 eV, dipole correction) relaxed up to 6 Å on each side of the interface, and the same atoms of each slab alone, for up to three pairs of endings. The values are those of the pair with the highest work of separation less the cost of its two cuts, which is the potential's less what the bare slabs gain in DFT.", "check_against_measurements": {"summary": "The works were compared with published values for 30 pairs. The 6 pairs of solid elements, whose values rest on estimated surface energies, were 0.27 J/m² off (root mean square), but the 24 of a metal on a carbide, nitride or boride, mostly measured as liquid drops and then raised by 28% (the median by which the solid metals' calculated surface energies exceed their liquids' measured surface tensions), were 1.3 J/m² too high on average, and their differences hardly beat predicting none (1.15 against 1.26 J/m²). The work functions of 41 faces, nearly all of elements, were 0.31 eV off, and 0.11 eV too low on average. Works between other compounds, and the distance, are unchecked. About a fifth of the library was added after this comparison: most of its magnets, ordered alloys and semimetals, every crystal of over 24 atoms, and those with Pr, Nd or a noble gas.", "properties": {"work of separation": {"bar": "missed, with an error in a change of 1.18 J/m², against a bar of 0.45 and 1.44 for predicting no change", "least_change_taken_as_resolved": "1.45 J/m²"}, "contact potential": {"bar": "missed, with an error in a change of 0.41 eV, against a bar of 0.30 and 0.82 for predicting no change", "least_change_taken_as_resolved": "0.45 eV"}}}, "warnings": ["Nothing tests how far the two crystals would react in time, or whether this interface could be grown. Other faces, endings or oxygen contents can give very different values."], "substrate": {"formula": "CoB", "space_group": "Pnma", "lattice_lengths_A": [5.106, 3.041, 3.88], "face": "(001)", "cells_in_the_ending": 1, "outer_planes_before_relaxing": "CoB, CoB at 1.0 Å, CoB at 1.9 Å, CoB at 2.9 Å", "on_the_relaxed_bare_face": "each element's outermost atom lies at a depth of 0.0 Å for Co and 0.1 Å for B", "bare_work_function_eV": 4.93}, "film": {"formula": "NbB", "space_group": "Cmcm", "lattice_lengths_A": [3.292, 8.725, 3.164], "face": "(010)", "cells_in_the_ending": 1, "outer_planes_before_relaxing": "Nb, B at 0.8 Å, B at 1.8 Å, Nb at 2.5 Å", "on_the_relaxed_bare_face": "each element's outermost atom lies at a depth of 0.0 Å for Nb and 0.8 Å for B", "note": "The lattice lengths are the unstrained crystal's, and the bare levels the strained film's.", "bare_work_function_eV": 4.16}, "fit": "3 cells of NbB(010) on 2 of CoB(001), with [001] along [010], in 31.1 Å² and 84 atoms; the film is strained by +3.4% and −3.9% in the plane and +0.3% along its normal", "values": {"work_of_separation_J_per_m2": 4.89, "shortest_distance_across_A": 2.15, "contact_potential_eV": -0.78}, "standard_errors": {"contact_potential_eV": 0.17, "shortest_distance_across_A": 0.01}, "definitions": {"work_of_separation_J_per_m2": "The energy to part the interface into two relaxed slabs, with the film still strained.", "shortest_distance_across_A": "The shortest distance between an atom of the substrate and one of the film.", "contact_potential_eV": "The film's work function less the substrate's, on the bare faces that join.", "standard_errors": "Rough allowances for tied endings, a field in a slab, charge in r²SCAN's bands or a semimetal's gap on the k-mesh. They aren't statistical, and leave out the method's own error."}, "search": ["the learned potential PET-MAD, with D3's dispersion, relaxed 32 placings of 2 pairs of endings, and has a work of separation of 5.03 J/m² for this one", "CoB ends, before relaxing and in one cell of its face, in CoB, CoB at 1.0 Å, CoB at 1.9 Å, CoB at 2.9 Å", "NbB ends, before relaxing and in one cell of its face, in Nb, B at 0.8 Å, B at 1.8 Å, Nb at 2.5 Å"], "other_endings": ["in the same DFT with CoB ending in another arrangement of the same planes, which ranks 0.10 J/m² behind: contact potential −1.11 eV and work of separation 4.88 J/m², with a bare work function of 5.27 eV for CoB and Nb–B nearest across (its joined cell's furthest atom, of B, moved 0.25 Å)", "another pair of endings ties with the first, in this ranking or in the potential's alone, so its values could have come first"], "bonding": "shortest distance across 2.15 Å (Nb–B, the film's atom first); contacts within 1.17 times their covalent radii and 0.7 Å of both atoms' shortest: Nb–B 16.1 per nm² at 2.15–2.88 Å, B–Co 3.2 per nm² at 2.38 Å, Nb–Co 19.3 per nm² at 2.53–2.92 Å", "structure": {"cell_A": [[3.041, 0.0, 0.0], [0.0, 10.211, 0.0], [0.0, 0.0, 38.4]], "symbols": "B Co Co B B Co Co B B Co Co B B Co Co B B Co Co B B Co Co B B Co Co B B Co Co B B Co Co B B Co Co B B Co Co B B Co Co B Nb B B Nb Nb B B Nb Nb B B Nb Nb B B Nb Nb B B Nb Nb B B Nb Nb B B Nb Nb B B Nb Nb B B Nb", "substrate_atoms": 48, "positions_from_the_learned_potential_A": [[0.76, 2.39, 7.49], [2.28, 1.04, 7.48], [2.28, 3.43, 8.24], [0.76, 4.9, 8.26], [2.28, 0.13, 9.25], [0.76, 1.62, 9.33], [0.76, 4.19, 10.24], [2.28, 2.73, 10.24], [0.76, 2.38, 11.21], [2.28, 0.91, 11.22], [2.28, 3.46, 12.16], [0.76, 4.94, 12.17], [2.28, 0.17, 13.14], [0.76, 1.65, 13.15], [0.76, 4.2, 14.09], [2.28, 2.71, 14.1], [0.76, 2.37, 15.06], [2.28, 0.91, 15.1], [2.28, 3.44, 15.96], [0.76, 4.96, 16.02], [2.28, 0.17, 17.09], [0.76, 1.6, 17.14], [0.76, 4.05, 17.77], [2.28, 2.72, 17.87], [0.76, 7.5, 7.49], [2.28, 6.14, 7.48], [2.28, 8.54, 8.24], [0.76, 10.01, 8.26], [2.28, 5.24, 9.25], [0.76, 6.72, 9.33], [0.76, 9.3, 10.24], [2.28, 7.84, 10.24], [0.76, 7.49, 11.21], [2.28, 6.01, 11.22], [2.28, 8.56, 12.16], [0.76, 10.05, 12.17], [2.28, 5.27, 13.14], [0.76, 6.75, 13.15], [0.76, 9.31, 14.09], [2.28, 7.83, 14.09], [0.76, 7.49, 15.06], [2.28, 6.04, 15.08], [2.28, 8.64, 15.96], [0.76, 10.06, 16.07], [2.28, 5.27, 17.04], [0.76, 6.73, 17.1], [0.76, 9.26, 18.05], [2.29, 7.92, 17.66], [0.76, 4.19, 30.92], [2.28, 2.48, 30.18], [0.76, 2.49, 29.22], [2.28, 4.19, 28.45], [0.76, 2.49, 26.62], [2.28, 0.79, 25.86], [0.76, 4.19, 24.85], [2.28, 2.47, 24.09], [0.76, 4.17, 22.29], [2.28, 2.47, 21.49], [0.76, 2.49, 20.62], [2.28, 0.92, 19.5], [0.76, 0.78, 30.92], [2.28, 9.29, 30.18], [0.76, 9.29, 29.22], [2.28, 0.78, 28.45], [0.76, 9.3, 26.62], [2.28, 7.59, 25.86], [0.76, 0.79, 24.85], [2.28, 9.3, 24.07], [0.76, 0.77, 22.21], [2.28, 9.33, 21.34], [0.76, 9.32, 20.36], [2.28, 7.5, 19.74], [0.76, 7.59, 30.92], [2.28, 5.89, 30.18], [0.76, 5.89, 29.22], [2.28, 7.59, 28.45], [0.76, 5.89, 26.62], [2.28, 4.19, 25.86], [0.76, 7.59, 24.85], [2.28, 5.9, 24.11], [0.76, 7.64, 22.25], [2.28, 5.89, 21.57], [0.76, 5.88, 20.65], [2.28, 4.21, 19.77]], "relaxed_positions_A": [[0.76, 2.39, 7.49], [2.28, 1.04, 7.48], [2.28, 3.43, 8.24], [0.76, 4.9, 8.26], [2.28, 0.13, 9.25], [0.76, 1.62, 9.33], [0.76, 4.19, 10.24], [2.28, 2.73, 10.24], [0.76, 2.38, 11.21], [2.28, 0.91, 11.22], [2.28, 3.46, 12.16], [0.76, 4.94, 12.17], [2.28, 0.17, 13.14], [0.76, 1.65, 13.15], [0.76, 4.22, 14.09], [2.28, 2.71, 14.09], [0.76, 2.37, 15.06], [2.28, 0.91, 15.12], [2.28, 3.43, 15.97], [0.76, 4.96, 16.05], [2.28, 0.17, 17.09], [0.76, 1.62, 17.13], [0.76, 4.01, 17.79], [2.28, 2.69, 17.89], [0.76, 7.5, 7.49], [2.28, 6.14, 7.48], [2.28, 8.54, 8.24], [0.76, 10.01, 8.26], [2.28, 5.24, 9.25], [0.76, 6.72, 9.33], [0.76, 9.3, 10.24], [2.28, 7.84, 10.24], [0.76, 7.49, 11.21], [2.28, 6.01, 11.22], [2.28, 8.56, 12.16], [0.76, 10.05, 12.17], [2.28, 5.27, 13.14], [0.76, 6.75, 13.15], [0.76, 9.32, 14.1], [2.28, 7.82, 14.08], [0.76, 7.49, 15.07], [2.28, 6.03, 15.12], [2.28, 8.61, 15.97], [0.76, 10.07, 16.07], [2.28, 5.24, 17.07], [0.76, 6.74, 17.15], [0.76, 9.29, 18.04], [2.28, 7.92, 17.69], [0.76, 4.25, 30.99], [2.28, 2.55, 30.24], [0.76, 2.55, 29.28], [2.28, 4.25, 28.51], [0.76, 2.55, 26.68], [2.28, 0.85, 25.92], [0.76, 4.26, 24.91], [2.28, 2.53, 24.16], [0.76, 4.24, 22.34], [2.28, 2.55, 21.52], [0.76, 2.58, 20.63], [2.28, 0.99, 19.55], [0.76, 0.85, 30.99], [2.28, 9.36, 30.24], [0.76, 9.36, 29.28], [2.28, 0.85, 28.51], [0.76, 9.36, 26.68], [2.28, 7.66, 25.92], [0.76, 0.85, 24.91], [2.28, 9.36, 24.14], [0.76, 0.84, 22.24], [2.28, 9.39, 21.38], [0.76, 9.37, 20.42], [2.28, 7.57, 19.81], [0.76, 7.66, 30.99], [2.28, 5.95, 30.24], [0.76, 5.96, 29.28], [2.28, 7.66, 28.51], [0.76, 5.96, 26.68], [2.28, 4.26, 25.92], [0.76, 7.66, 24.91], [2.28, 5.97, 24.18], [0.76, 7.7, 22.32], [2.28, 5.96, 21.64], [0.76, 5.95, 20.71], [2.28, 4.29, 19.8]], "largest_force_eV_per_A": 0.047}, "run_times": ["structure search with the learned potential PET-MAD and D3 (84 atoms): 146 s on 16 vCPUs (AMD EPYC).", "r²SCAN+rVV10 relaxation of a slab in our DFT code, 5 runs (36 to 84 atoms): 43 to 170 s each on 16 vCPUs (Intel Xeon).", "r²SCAN+rVV10 single point of a slab in our DFT code, 5 runs (36 to 84 atoms): 20 to 318 s each on 16 vCPUs (AMD EPYC, Intel Xeon)."]}